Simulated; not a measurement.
{"formula": "KZnPuTe3", "space_group": "Cmcm", "property": "magnetic ordering temperature, exchange couplings and magnons", "method": {"name": "r²SCAN+rVV10 fit to collinear orders' energies, with a classical Monte Carlo", "program": "The DFT code and UppASD 6.0.2", "known_error": "Our tests had too few crystals with such spins to give its error."}, "notes": ["These values belong to the calculated collinear order, which may well not be the real one, and another order would have others.", "The couplings are from the energies of collinear orders, with the relaxed crystal held. 12 runs were made, in cells of up to 24 atoms. The k-meshes have 24 to 81 points.", "The Curie–Weiss temperature is much rougher than an ordering temperature, and can have the wrong sign where couplings compete.", "With the same couplings, quantum spins S would have mean-field and Curie–Weiss temperatures (S + 1)/S times as large as these classical ones.", "The remaining notes are on the crystal's structure and ground state.", "A partly filled 5f shell has several states in r²SCAN, and a calculation can end in one that is up to 0.1 eV per atom above the lowest, with another gap and another ranking of the magnetic orders.", "r²SCAN+rVV10 can choose the wrong magnetic order, or give one to a crystal that really has none."], "caution": "Some of these results are doubtful; see the notes after them.", "structure": {"cell": {"a": 4.415, "b": 15.339, "c": 11.829}, "sites": [["K", "4c", 0, 0.2504, 0.25], ["Zn", "4c", 0, 0.5381, 0.25], ["Pu", "4a", 0, 0, 0], ["Te", "4c", 0, 0.9302, 0.25], ["Te", "8f", 0, 0.3649, 0.5663]], "relaxed_in": "r²SCAN+rVV10", "starting_structure": "a calculated one from the Alexandria database"}, "values": {"curie_temperature_K": null}, "ground_state": {"method": "r²SCAN+rVV10", "program": "dft", "energy_above_hull_meV_per_atom": 9, "magnetic_order": "ferromagnetic", "kind_of_order_is_decided_in_this_method": false}, "notes_on_the_results": {"notes": ["Because of the f moments of Pu, none of the figures below is given as a value.", "They are fitted to E = −Σ J e·e over pairs of unit vectors, so a positive J favours parallel spins. There are 4 couplings, out to 8.0 Å, which take in those of longer bonds. Of the couplings, 1 is too small to tell from none, and taken as none. The model lacks a coupling between spins two steps apart along a row of neighbours, at 8.8 Å, which no order in a merely doubled cell can show. The fit misses the energies by 0.08 meV per spin, where those energies span 15 meV per spin. The spins are Pu 5.0 μB, by the orders' net moments. Spin–orbit coupling is left out, and the functional describes the f moments of Pu badly, so what follows may be far from the truth.", "The chief couplings in meV, each with the first atom's number of such neighbours: Pu–Pu +4.59 (2 at 4.42 Å), +2.80 (2 at 5.91 Å), +0.14 (4 at 7.38 Å).", "All of one atom's couplings add up to: Pu +15.3 meV.", "In the model this order is stable against every small turn, so no spiral, canting or other order lies lower. But the coupling that the model lacks, two steps along a row, can turn such an order into a spiral, and usually lowers the ordering temperature. So a spiral isn't ruled out for the crystal.", "In a classical Monte Carlo (UppASD) it orders at 25 K, against 59 K in mean field. In one direction its order has next to no stiffness, since its layers or chains are hardly coupled or since couplings cancel, and a lone layer or chain of such spins never quite orders. So the Monte Carlo's figure is only an estimate: the temperature at which the order spreads across the finite sample that was simulated, or across one of its layers. Whether and where the real crystal orders would depend on its anisotropy and on quantum fluctuations, which are left out. The Curie–Weiss temperature is +59 K for these classical spins.", "Magnons, by UppASD's linear spin-wave theory without anisotropy: their band is 12 meV wide, and some spins twist almost freely, at least in one direction, so no stiffness is given for the long waves.", "The remaining notes are on the crystal's structure and ground state.", "The ground state's moments on plutonium are the spins alone, without the orbital moments that spin–orbit coupling brings. The real moments on plutonium, and their order, may be quite different, or they may vanish.", "The magnetic order is undecided, since the lowest states are too close to rank with confidence.", "The gap depends on the order: in r²SCAN+rVV10 and on the same k-points, another state, with opposed spins and no net moment, has a gap that is 0.08 eV wider.", "In r²SCAN+rVV10, a gap as narrow as this crystal's is often half the real one, or less."]}, "run_times": {"this_property": ["r²SCAN+rVV10 single point, 12 runs (spin-polarised): from 91 s (12 atoms, 81 k-points) to 11 min (24 atoms, 32 k-points) on 16 vCPUs, summing to 46 min.", "UppASD, classical Heisenberg Monte Carlo temperature scan with the model's ground state and spin waves (2 spins and 8 couplings per cell, supercells of some thousands of spins): 36 s on 16 vCPUs (AMD EPYC).", "Together these used 12 vCPU-hours."]}}